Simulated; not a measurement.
{"formula": "Co3FeN4", "space_group": "I-42m", "property": "magnetocrystalline anisotropy and orbital moments", "method": {"name": "r²SCAN with spin–orbit coupling, in the projected form, by second variation, summed by tetrahedra, without the spins' canting", "program": "dft", "known_error": "On 20 ferromagnetic metals in our tests, given their measured structures and orders, it had the measured easy direction for 16 and the anisotropy constant within a factor of two for 10, but another order can reverse its sign. r²SCAN has no unique form for spins that can tilt. On 60 random magnets with small cells, in the DFT code but with smearing, older PAW data and coarser k-meshes, the spin–orbit part in its multicollinear form, which we trust less, differed from the projected form's by a median of 21%, and had the other sign for 6."}, "notes": ["The anisotropy is for 0 K, and includes the dipolar energy. We haven't tested the orbital moments against measurements.", "The remaining notes are on the crystal's structure and ground state.", "r²SCAN can give a metal moments that are too large, or that the real one lacks, and can choose the wrong order.", "r²SCAN puts the magnetic metals Cr, Fe and Co too low in energy beside many of their compounds, so this crystal's energy above the hull may be too high."], "caution": "The crystal's structure or ground state is in some doubt; see the notes after the results.", "values": {"anisotropy_constant_MJ_per_m3": -1.79, "anisotropy_energy_meV_per_magnetic_atom": -0.28, "easy_plane_at_right_angles_to": "c", "direction_is_clear_of_the_k_point_error": true, "field_that_turns_it_out_of_the_plane_T": 22, "spin_magnetisation_T": 0.2, "orbital_moments_μB": {"spins along c": {"Co1": 0.033, "Co2": 0.039, "Fe": 0.0}, "spins along a": {"Co1": 0.034, "Co2": 0.037, "Fe": 0.008}}}, "structure": {"cell": {"a": 4.225, "c": 8.534}, "sites": [["Co", "2a", 0, 0, 0], ["Co", "4d", 0, 0.5, 0.25], ["Fe", "2b", 0, 0, 0.5], ["N", "8i", 0.2443, 0.2443, 0.3787]], "relaxed_in": "r²SCAN", "starting_structure": "a calculated one from the Alexandria database"}, "ground_state": {"method": "r²SCAN", "program": "dft", "energy_above_hull_meV_per_atom": 129, "magnetic_order": "ferrimagnetic", "kind_of_order_is_decided_in_this_method": false}, "notes_on_the_results": {"notes": ["In the calculated order, spins are opposed in all of the Co1–Co2 pairs at 3.00 Å and in none of the Co1–Co1 pairs at 4.23 Å. An element's sites are numbered as they come in the structure. The real crystal's pattern can be another.", "Spin–orbit coupling is added to the collinear state by second variation. In r²SCAN the spin moments within atomic spheres are Co1 −0.92, Co2 1.27, Fe −0.36 μB. The magnetic atoms are taken to be those of Co1 and Co2.", "The spins lie in the plane at right angles to c. Along c they cost 0.284 meV per magnetic atom more, so K = −1.79 MJ/m³, to within about 0.08 from the k-points and how they are summed.", "In meV per magnetic atom, the energy along a less that along c is made of −0.283 from spin–orbit coupling in second variation with smearing, +0.012 from removing the smearing and −0.013 from the dipolar fields between the atoms (without a sample's shape). Half the change in each element's spin–orbit energy is Co −0.180, Fe −0.101, N +0.004. That splits what two elements cause together equally between them, and would add up to the first part if second order were exact.", "Orbital moments are means over a site's atoms, projected on orthogonalised (Löwdin) atomic orbitals, in second variation, and positive where parallel to the atom's spin.", "As a magnet it has no easy axis, and so no magnetic hardness.", "The dipolar part is summed over the spin density of the run without spin–orbit coupling. It leaves out each atom's field on itself, taking an atom to be all the points that lie nearest to it.", "In its projected form, r²SCAN sees the spin density only along the direction that is being tested, so a tilt of the spins away from that direction has no exchange field. Symmetry lets the spins cant when they lie along some of these directions. The projected form leaves out the energy of that canting, which can exceed the whole anisotropy, and reverse its sign.", "The finest k-mesh has 4,800 points. The directions' energies are summed on it by tetrahedra, which have no smearing but converge more slowly with the k-mesh. The density, the spin and orbital moments and the elements' shares have a Gaussian smearing of 0.1 eV. The PAW data and the cutoff, of 561 eV, are the defaults of the DFT code.", "The remaining notes are on the crystal's structure and ground state.", "The magnetic order is undecided, since the lowest states are too close to rank with confidence."]}, "run_times": {"this_property": ["r²SCAN single point (8 atoms, 600 k-points, spin-polarised): 19 s on 4 vCPUs (Intel Xeon).", "NumPy and SciPy, dipolar sum over the spin density: 2 s on 4 vCPUs (Intel Xeon).", "r²SCAN single point with force-theorem magnetic anisotropy, continued from the converged state (8 atoms, 600 k-points, 4,800-point k-mesh for the non-self-consistent bands, spin-polarised): 2.2 min on 4 vCPUs (Intel Xeon).", "Together these used 10 vCPU-minutes."]}}